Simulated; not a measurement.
{"formula": "Hf2Al6Ge", "space_group": "C2/m", "property": "Bader charges", "method": {"name": "r²SCAN, with Bader's analysis of the density", "program": "our DFT code", "known_error": "In our tests on over 100 crystals, our DFT code's and VASP's mean charges of an element differed by 0.01 e in the median, and by about 0.3 e at most, in perchlorates, where our DFT code's match a calculation with all the electrons."}, "notes": ["A Bader charge is not an oxidation state: in a salt it's usually smaller, and in an alloy it also counts how the atoms share the space.", "Our own script averages the atoms' charges, and gives any maximum of the density on a bond between two like atoms of a non-metal or metalloid to those atoms.", "Electrons between the atoms, as in an electride, count as an atom's unless the density has a maximum there.", "The values leave out spin–orbit coupling."], "values": {"mean_charges_e": {"Hf": 0.96, "Al": -0.11, "Ge": -1.26}, "mean_basin_volumes_Å3": {"Hf": 16.2, "Al": 16.9, "Ge": 21.1}}, "structure": {"cell": {"a": 13.181, "b": 3.936, "c": 6.409, "beta": 111.39}, "sites": [["Hf", "4i", 0.4476, 0, 0.699], ["Al", "4i", 0.1065, 0, 0.6575], ["Al", "4i", 0.2256, 0, 0.3501], ["Al", "4i", 0.3228, 0, 0.9964], ["Ge", "2a", 0, 0, 0]], "relaxed_in": "r²SCAN", "starting_structure": "a calculated one from the Alexandria database"}, "ground_state": {"method": "r²SCAN", "program": "our DFT code", "energy_above_hull_meV_per_atom": 114, "magnetic_order": "none"}, "run_times": {"this_property": ["Our DFT code, r²SCAN single point with Bader charges (9 atoms, 648 k-points): 22 s on 16 vCPUs (Intel Xeon)."]}}